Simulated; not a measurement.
{"formula": "HgCd3Se4", "space_group": "Pmn2_1", "property": "point defect", "of": {"defect": "Li on Cd's site", "site": ["Cd", "2a", 0, 0.8335, 0.5008]}, "method": {"name": "HSE06 supercell at one k-point, with the atoms held where r²SCAN+rVV10 left them after a search in PBEsol, and corrected for its size", "program": "VASP 6.6.1, with our DFT code for the band gap and the permittivities, and pydefect 0.10.1 for the correction"}, "notes": ["Charges from +1 to −1 were calculated, in a supercell of 48 atoms whose images lie 10.3 Å apart. There, at one mean-value k-point, away from Γ, VASP relaxed eleven defect structures with PBEsol, and then, with r²SCAN+rVV10, the best at each charge that the defect held. A relaxation stops, often at its first step in the second functional, once it is predicted to gain under 4 meV more in the first or 8 meV in the second, and that gain is counted. One that runs out of steps may have up to 50 meV left. The size correction (after Kumagai and Oba) uses a static permittivity of 11.6 to 12.4 by axis. Of two sites it is on the one that is lowest at a charge of −1, by 0.00 eV in PBEsol. Its other charges were started only there, and on another site its levels may differ.", "Only the nearest neighbours are listed, so longer bonds may be left out.", "A shallow level's depth isn't the hybrid's own, since the model takes its mass and permittivity from the study in r²SCAN.", "The remaining notes are on the crystal's structure and ground state.", "Without spin–orbit coupling, a narrow gap in r²SCAN+rVV10 of a compound of Sb, Te, Hg or Tl can be too wide as well as too narrow.", "With spin–orbit coupling a gap in r²SCAN+rVV10 is usually too narrow, so it needn't be nearer the real one than the gap without."], "caution": "Some of these results are doubtful; see the notes after them.", "values": {"host_band_gap_eV": 1.14, "stable_charges": [0, -1], "transition_levels": [{"charges": "0/-1", "above_valence_band_eV": 0.05, "below_conduction_band_eV": 1.09, "kind": "shallow acceptor"}]}, "structure": {"cell": {"a": 8.643, "b": 7.488, "c": 7.061}, "sites": [["Hg", "2a", 0, 0.1661, 0], ["Cd", "2a", 0, 0.8335, 0.5008], ["Cd", "4b", 0.25, 0.6665, 0.0006], ["Se", "2a", 0, 0.1665, 0.6222], ["Se", "2a", 0, 0.8311, 0.1261], ["Se", "4b", 0.2485, 0.6658, 0.626]], "relaxed_in": "r²SCAN+rVV10", "starting_structure": "a calculated one from the Alexandria database"}, "ground_state": {"method": "r²SCAN+rVV10", "program": "our DFT code", "energy_above_hull_meV_per_atom": 11, "magnetic_order": "none"}, "notes_on_the_results": {"notes": ["VASP then ran HSE06 on three of the defect's structures and on the perfect cell, with the atoms held. Those are the states that were stable in r²SCAN or might become so, and the hybrid hasn't tested any other charge. The valence-band top is the perfect cell's highest level, moved by r²SCAN's step from its k-point to the true top, and the gap of 1.1 eV is HSE06's by our DFT code. These values leave out spin–orbit coupling, which narrows the ground state's gap by 0.11 eV.", "As the Fermi level rises through the gap, the defect's charge goes from 0 to −1. (0/−1) is shallow: no deeper state of its hole was found, and a hydrogen-like model with a calculated band mass of 0.53 free-electron masses binds it by roughly 0.05 eV. No positive state was found to be stable in the gap (though +1 misses by only 0.03 eV).", "Counting from the valence-band top, the study from r²SCAN+rVV10's energies, in the same gap, has (0/−1) shallow, about 0.05 eV from the valence-band top by a hydrogen-like model.", "At a charge of −1, it has 4 Se at 2.54 Å, where Cd had 4 Se at 2.64 Å.", "In HSE06 some of the charge is in a band at a charge of 0, so that state is left out.", "These further numbers aren't settled. A state at a charge of 0 isn't counted, since some of the charge is in a band. If it is counted, then by HSE06's own states, at +1, 0 and −1, (0/−1) lies 0.05 eV above the valence-band top. The energy of so spread a hole depends on the cell. At its one k-point, the perfect crystal's highest filled level lies 0.20 eV below the valence-band top, and the hole gains up to 0.10 eV by exchange with itself.", "Another form of this crystal is 1 meV per atom lower, so this one may be unstable to a distortion that this supercell can't hold.", "The remaining notes are on the crystal's structure and ground state.", "The ground state's band edges weren't searched for again with spin–orbit coupling, so its gap with that may be too wide."], "on_the_method": {"known_error": "Only two deep acceptors' levels were checked, which were 0.06 and 0.13 eV deeper than measured."}}, "run_times": {"this_property": ["Our DFT code, r²SCAN single point, 2 runs (16 atoms): 14 s (24 k-points) and 29 s (96 k-points) on 4 vCPUs (AMD EPYC).", "Our DFT code, r²SCAN single point with band energies (16 atoms, 54 k-points, bands at 90 k-points): 44 s on 16 vCPUs (AMD EPYC).", "Our DFT code, r²SCAN single point with band energies (16 atoms, 54 k-points, bands at 4 k-points): 20 s on 4 vCPUs (AMD EPYC).", "Our DFT code, HSE06 single point (16 atoms, 36 k-points): 2.6 min on 32 vCPUs (AMD EPYC).", "Our DFT code, r²SCAN single point with band energies (16 atoms, 54 k-points, bands at 4 k-points): 40 s on 4 vCPUs (AMD EPYC).", "Our DFT code, r²SCAN DFPT Γ-point phonons, permittivity and Born charges with their ground state (16 atoms, 96 k-points, further k-points of its own for the field's response): 5.3 min on 16 vCPUs (AMD EPYC).", "pydefect, finite-size charge corrections, 12 runs: 2 s each on 4 vCPUs (AMD EPYC), summing to 24 s.", "Its runs, timed or not, include those on the perfect crystal, and the semilocal search for the defect's structures."]}}